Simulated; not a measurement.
{"formula": "MgZrIrPt", "space_group": "I-4m2", "property": "optical response and colour of a metal", "method": {"name": "r²SCAN", "program": "dft", "known_error": "In our tests on 21 metals, its reflectance near 633 nm missed the measured one by 4 percentage points in the median, but by 19 to 28 in copper, TiN and AuAl₂, and in an earlier test by 38 in VN."}, "notes": ["The spectrum is that of independent particles, without local fields or spin–orbit coupling. The free electrons' damping isn't calculated, but taken as 0.1 eV. The transitions between bands are smeared by 0.1 eV, and their lifetimes, which would smooth peaks and dips, are left out.", "A reflectance is a flat surface's at normal incidence, and the colour is that of its mirror reflection in daylight. They and ε are means over polarisations. The film is free-standing and has that mean ε, and the sunlight is AM1.5G. The sphere is far smaller than the wavelength, and a value for a range is a mean over photon energy. The dip is the lowest clear local minimum from 390 to 750 nm, and its place is only rough.", "The lowest plasmon is taken as the first energy at which ε₁ rises through zero with an ε₂ under 2, or under 5 if that zero is sharp. The strongest peak of energy loss can lie far higher. Over 8 eV ε₁ often grazes zero, so the plasmon can be many eV wide, and another zero could have counted. Its energy hasn't been tested against measurement."], "caution": "Some of these results are doubtful; see the notes after them.", "structure": {"cell": {"a": 4.306, "c": 7.179}, "sites": [["Mg", "2a", 0, 0, 0], ["Zr", "2b", 0, 0, 0.5], ["Ir", "2c", 0, 0.5, 0.25], ["Pt", "2d", 0, 0.5, 0.75]], "relaxed_in": "r²SCAN", "starting_structure": "a calculated one from the Alexandria database"}, "values": {"unscreened_plasma_energy_of_free_electrons_eV": 4.97, "least_unscreened_plasma_energy_over_polarisations_eV": 2.22, "polarisation_of_plasmon_and_onset": "along c", "lowest_plasmon_eV": 13.67, "interband_onset_eV": null, "reflectance_percent": {"450 nm": 45, "550 nm": 48, "633 nm": 59, "650 nm": 61}, "permittivity_at_633_nm": {"ε1": -3.7, "ε2": 19}, "dip_in_reflectance": {"wavelength_nm": 410, "reflectance_percent": 44}, "interband_ε2": {"0.5 eV": 32, "0.75 eV": 36, "1 eV": 32, "1.25 eV": 28, "1.5 eV": 28, "2 eV": 18, "3 eV": 14, "5 eV": 11}, "plasmonic_quality_−ε1/ε2_at_633_nm": 0.19, "colour_CIELAB": {"L*": 76, "a*": 4, "b*": 5, "C*": 7}, "sunlight_absorbed_by_an_opaque_piece_percent": 39, "daylight_through_a_10_nm_film_percent": 27, "width_of_hyperbolic_range_eV": 0.0, "absorption_of_a_small_sphere_in_water_um2_per_um3": {"400 to 700 nm": 17, "700 to 1350 nm": 3.5}, "mean_interband_ε2_from_800_to_2500_nm": 32}, "ground_state": {"method": "r²SCAN", "program": "dft", "energy_above_hull_meV_per_atom": 30, "magnetic_order": "none"}, "notes_on_the_results": {"notes": ["The free electrons' plasma energy is 4.97 eV (2.2 across c and 8.0 along c). The plasmon is given for light polarised along c, where the crystal conducts best. That polarisation's ε₁ first rises through zero at 2.29 eV, but with an ε₂ of 7.5 that is too damped to count as a plasmon. The lowest zero that is sharp, or has little loss, is the plasmon at 13.67 eV.", "Up to 8 eV, the mean ε₂ of the transitions between bands has a local peak of 36 at 0.8 eV. For light polarised along c, the ε₂ of the transitions between bands is already over 1 at 0.3 eV, the lowest energy that is looked at, so no onset is given. A clear window, in which it stays under 1 just above the plasmon, is looked for only where the plasmon lies under 5 eV.", "At 633 nm, depending on the polarisation, it reflects 60% across c and 56% along c, a contrast of 4 points.", "The absorption of a small sphere of it in water has no strong, clear peak between 0.5 and 5 eV, but rises to 44 μm² per μm³ by 5 eV. The sphere's plasmon needs ε₁ near −3.5 and a small ε₂.", "From 0.3 eV, the lowest energy that is looked at, to 1.75 eV, ε₁ is negative for one polarisation and positive for another, and that is the widest of several such stretches. But to count as hyperbolic it has to be larger in size than ε₂ in both, and no such range is 0.05 eV wide. Within that stretch it comes nearest at 0.49 eV, where ε is 37 + 41i across c and −236 + 75i along c.", "Its free electrons move almost only along one direction. Such a metal often opens a gap by a Peierls distortion, which needs a larger cell or less symmetry than the relaxation allows."]}, "run_times": {"this_property": ["r²SCAN single point with independent-particle optics (4 atoms, 864 k-points, 66 bands, k·p interpolation between the k-points): 49 s on 4 vCPUs (AMD EPYC)."]}}